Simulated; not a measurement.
{"formula": "BaSe", "space_group": "Fm-3m", "property": "the gap and the moments in HISS, a hybrid with two range separations", "method": {"name": "a middle-range hybrid, starting from the crystal as relaxed in r²SCAN+rVV10", "program": "dft", "run_in": "HISS", "in_general": "HISS has exact exchange only at middle range (Lucero et al., 2012). Spin–orbit coupling and zero-point motion are left out. Allowing for those, in our tests it usually beat HSE06 in main-group semiconductors above 1.5 eV (tetrahedral ones mostly within 0.3), copper and silver halides, and wide-gap ionic crystals, though there it stays too narrow. Narrower gaps were too wide, and transition-metal oxides' by up to 3 eV. The DFT code gives the levels and the moments, and our own scripts find the band edges among them.", "caveats": ["The authors of HISS fitted its three parameters partly to the band gaps of a small set of solids, and this crystal may have been among them."]}, "notes": ["The DFT code calculated the crystal as relaxed in r²SCAN+rVV10, with no atom moved, in HISS, which has exact exchange only at middle range, on PBE: at most 36%, where two electrons are 0.8 Å apart, and none where they meet or are far apart."], "values": {"band_gap_by_HISS_in_eV": 3.1, "excess_of_the_least_direct_gap_over_the_band_gap_by_HISS_in_eV": 0.24}, "structure": {"cell": {"a": 6.608}, "sites": [["Ba", "4a", 0, 0, 0], ["Se", "4b", 0.5, 0.5, 0.5]], "relaxed_in": "r²SCAN+rVV10", "starting_structure": "a measured one from the Crystallography Open Database"}, "notes_on_the_results": {"notes": ["Band gap (HISS): 3.10 eV, indirect, from Γ to X. The least direct gap is 3.35 eV, at X. r²SCAN+rVV10's own gap is 2.31 eV, and its least direct gap is 2.51 eV."]}, "run_times": {"this_calculation": ["HISS single point with band energies (2 atoms, 5×5×5 k-mesh, bands at 2 k-points): 8 s on 16 vCPUs (Intel Xeon)."]}}